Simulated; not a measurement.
{"formula": "Y2Co17", "space_group": "R-3m", "property": "magnetic ground state among collinear orders", "method": {"name": "r²SCAN", "program": "dft", "known_error": "On metals of V to Ni other than oxides and halides in our tests, it told rightly whether a magnet has a net moment or is an antiferromagnet in 82 of 96, made strong magnets' net moments 14% too large on average, and gave moments to 13 of 22 that have no magnetic order. Its competing phases and elements may have used one too. Put on one zero, their energies agreed within 0.13 meV per atom in nine of ten, but about one magnetic run in fifty ended in another state."}, "notes": ["The moments are spins alone, and a site's is that within a sphere whose radius is about 0.4 of its atom's shortest bond.", "A label such as Co1 counts that element's sites, in the structure's order.", "Moments that are too large can reverse the polarisation's sign, as they do in iron.", "In our tests r²SCAN made most magnetic metals' net moments too large, a few by over half. A weak moment can be several times too large, and even a large one may not be real."], "caution": "Some of these results are doubtful; see the notes after them.", "structure": {"cell": {"a": 8.266, "c": 12.099}, "sites": [["Y", "6c", 0, 0, 0.3437], ["Co", "6c", 0, 0, 0.0943], ["Co", "9d", 0.5, 0, 0.5], ["Co", "18f", 0.2904, 0, 0], ["Co", "18h", 0.1653, 0.8347, 0.1774]], "relaxed_in": "r²SCAN", "starting_structure": "a calculated one from the Materials Project"}, "values": {"magnetic_order": "ferromagnetic", "kind_of_order_is_decided_in_this_method": true, "net_moment_μB_per_formula_unit": 28.73, "magnetisation_T": 1.4, "site_moments_μB": {"Y": -0.27, "Co1": 1.96, "Co2": 1.9, "Co3": 1.9, "Co4": 1.88}, "spin_polarisation_at_fermi_level_percent": -65, "list_of_orders": [{"order": "parallel spins", "energy_meV_per_magnetic_atom": 0}, {"order": "spins opposed in none of the Co1–Co1 pairs at 2.28 Å, none of the Co2–Co3 pairs at 2.37 Å, none of the Co2–Co4 pairs at 2.38 Å and all of the Co1–Co2 pairs at 2.54 Å", "energy_meV_per_magnetic_atom": 100}, {"order": "spins opposed in none of the Co1–Co1 pairs at 2.28 Å, half of the Co2–Co3 pairs at 2.37 Å, none of the Co2–Co4 pairs at 2.38 Å and half of the Co1–Co2 pairs at 2.54 Å", "energy_meV_per_magnetic_atom": 201}, {"order": "spins opposed in all of the Co1–Co1 pairs at 2.28 Å, half of the Co2–Co3 pairs at 2.37 Å, none of the Co2–Co4 pairs at 2.38 Å and none of the Co1–Co2 pairs at 2.54 Å", "energy_meV_per_magnetic_atom": 226}]}, "measured": ["Measured: saturation magnetisation 1.26 T (Th2Zn17 type).", "Measured: saturation moment per atom 1.42 μB (Th2Zn17 type)."], "ground_state": {"method": "r²SCAN", "program": "dft", "energy_above_hull_meV_per_atom": 0}, "notes_on_the_results": {"notes": ["By their coarse meshes of k-points, the list's energies can be several meV off.", "The polarisation is averaged over about 0.1 eV, and is negative since it favours the minority spin.", "The opposed moments on Y are too small to count in the order's name, and over 0.5 μB they would make it ferrimagnetic.", "This is the lowest state found from 14 collinear starts. The list's distances and energies, per Co, are from rougher runs with fewer k-points, on the structure relaxed from parallel spins. The list leaves out further states, from +230 up."]}}